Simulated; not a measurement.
{"formula": "Y5PtAu2", "space_group": "Pbam", "property": "Bader charges", "method": {"name": "r²SCAN, with Bader's analysis of the density", "program": "our DFT code", "known_error": "In our tests on over 100 crystals, our DFT code's and VASP's mean charges of an element differed by 0.01 e in the median, and by about 0.3 e at most, in perchlorates, where our DFT code's match a calculation with all the electrons."}, "notes": ["A Bader charge is not an oxidation state: in a salt it's usually smaller, and in an alloy it also counts how the atoms share the space.", "Our own script averages the atoms' charges, and gives any maximum of the density on a bond between two like atoms of a non-metal or metalloid to those atoms.", "Electrons between the atoms, as in an electride, count as an atom's unless the density has a maximum there.", "The values leave out spin–orbit coupling."], "structure": {"cell": {"a": 7.128, "b": 11.852, "c": 4.817}, "sites": [["Y", "2a", 0, 0, 0], ["Y", "4g", 0.1566, 0.2913, 0], ["Y", "4h", 0.1781, 0.5909, 0.5], ["Pt", "2c", 0, 0.5, 0], ["Au", "4h", 0.0682, 0.8393, 0.5]], "relaxed_in": "r²SCAN", "starting_structure": "a calculated one from the Alexandria database"}, "values": {"mean_charges_e": {"Y": 1.55, "Pt": -2.93, "Au": -2.42}, "mean_basin_volumes_Å3": {"Y": 17.5, "Pt": 39.8, "Au": 38.0}}, "ground_state": {"method": "r²SCAN", "program": "our DFT code", "energy_above_hull_meV_per_atom": 41, "magnetic_order": "none"}, "run_times": {"this_property": ["Our DFT code, r²SCAN single point with Bader charges (16 atoms, 210 k-points): 27 s on 16 vCPUs (Intel Xeon)."]}}